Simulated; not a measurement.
{"material": "amorphous SiO₂/largely crystalline HfO₂ with an oxide layer of 75% Li and 25% Pb", "family": "dipole layers between amorphous silica and largely crystalline hafnia", "design": {"dopant": "Li", "codopant": "Pb", "share": 25}, "added_cations_1e14_per_cm2": {"Li": 5.44, "Pb": 1.81}, "method": "Learned potentials made this structure. NEP89 quenched the two films, and PET-MAD relaxed them, and then, with every mass set to 25 u, melted the middle of the stack at 5000 K, held it at 3200 K for 4.5 ps, cooled it to 1400 K in 9 ps and then to 100 K, and relaxed it. r²SCAN at 500 eV (PAW, Γ point, dipole correction) then relaxed it for up to 12 steps, towards 0.12 eV/Å. Atoms tagged 0 stayed where the potentials put them, and those tagged 2 moved as one body. The undoped stacks' and crystalline oxides' values were calculated beforehand in the DFT code, with the same PAW files. A threshold shift is the vacuum step of a blank, which is the same stack with a layer of HfO₂, less this stack's.", "check_against_measurements": "This method missed its check: for six elements, differences between mean shifts were 0.32 V off, where 0.25 was allowed and predicting no change gives 0.44. That supports a large change's direction, and not its size. The other quantities are unchecked. No measured shift was compared for Li. No measured shift was compared for Pb.", "limits": "There is no silicon channel, gate metal or fixed charge, and the layer was put at the interface by hand. The potentials have no explicit long-range electrostatics. PET-MAD's energies favour large dipoles more than r²SCAN's do, so it probably exaggerates differences between layers. The slab's free faces can set its gap. The melt's height is fixed by an assumed volume for each oxide, which the added thickness mostly repeats.", "note": "This is one small glass. Its step scatters from glass to glass by 0.6 to 1.2 V, depending on the layer, so only the mean of many is a prediction. A state's shares are as the DFT code divides it among the atoms, and another division would give other shares.", "zero_of_the_shifts": "The blank only adds HfO₂ to HfO₂, which should shift nothing, yet its vacuum step lies 0.26 ± 0.05 V from that of the stack with no layer, for an unknown cause. So the zero of these shifts is unsure by about that much, and those from the blank were mostly more negative than the measured ones.", "threshold_shift_of_all_cells_V": {"mean": -0.996, "standard_error": 0.079, "cells": 126, "mean_from_the_stack_with_no_layer": -0.726}, "r2SCAN": {"vacuum_step_hafnia_less_silica_eV": -0.489, "slab_gap_eV": 4.088, "highest_filled_state_shares": {"O": 0.95, "Si": 0.0, "Hf": 0.04, "Li": 0.0, "Pb": 0.0}, "lowest_empty_state_shares": {"O": 0.48, "Si": 0.0, "Hf": 0.42, "Li": 0.01, "Pb": 0.09}, "threshold_shift_V": -1.036, "largest_force_left_eV_per_angstrom": 0.111, "dopants": {"Li": {"effective_coordination_number": 2.94, "oxygen_bond_angstrom": 1.967, "share_of_its_oxygens_on_Si": 0.5, "share_of_its_oxygens_on_Hf": 0.78}, "Pb": {"effective_coordination_number": 3.68, "oxygen_bond_angstrom": 2.38, "share_of_its_oxygens_on_Si": 0.0, "share_of_its_oxygens_on_Hf": 1.0}}, "Si_O_Si_bridges": 42, "oxygens_on_one_Si": 12, "O_O_bonds": 0}, "structure_from_the_learned_potentials": {"cell_angstrom": [10.5, 10.5, 28.0], "elements": "O Si Si O O O Si O O O O Si O Si Si O Si Si O O O Si Si O O O O O O O O O Si O O O Si Si O O O Si O O O O Si O Si O Si O O O O Si O O Si Si O O Si Si O O Si O Si O O O Hf O O Hf O O Hf O O O Hf Hf Hf O O Hf O O Hf O O Hf O O O Hf O O O O O O Hf Hf O O O O O O O O O O O Hf Hf O O O O O O Hf Hf O O Hf O O Hf Hf Hf O O O O Hf O Hf Hf Hf Li O Li Li Li Li Li O Pb O O Pb O", "tags": "1101111001111010111110111011011110010100000000110000011001111100100100001221221122211221221112221111111221112112122212211121221222112222211112211111111111111", "positions_angstrom": [[1.832, 2.644, 9.416], [1.784, 8.074, 9.381], [0.545, 3.571, 8.855], [0.426, 2.624, 12.37], [10.267, 3.97, 10.21], [8.356, 3.128, 11.862], [4.269, 3.234, 12.886], [4.433, 6.752, 5.268], [5.133, 9.379, 5.764], [8.743, 9.314, 10.402], [4.847, 5.514, 9.502], [9.439, 7.851, 10.658], [2.318, 7.342, 14.056], [8.955, 9.348, 6.905], [2.466, 8.925, 13.653], [5.259, 4.156, 5.324], [1.599, 6.406, 15.222], [10.118, 9.734, 14.105], [0.383, 10.188, 15.467], [4.558, 2.012, 9.66], [7.038, 5.447, 12.536], [8.358, 6.497, 8.158], [3.592, 9.929, 11.025], [5.768, 3.178, 12.261], [3.246, 3.409, 11.563], [4.256, 7.725, 7.706], [8.91, 6.688, 9.645], [2.696, 5.672, 16.15], [6.817, 6.023, 8.082], [3.75, 1.912, 13.633], [9.11, 8.546, 14.458], [3.46, 9.063, 12.369], [5.635, 0.757, 9.435], [9.848, 2.943, 7.881], [9.446, 10.3, 8.119], [0.977, 9.488, 13.142], [4.066, 5.213, 5.702], [3.09, 2.277, 10.37], [5.896, 3.523, 7.734], [5.955, 1.586, 5.809], [10.474, 4.151, 5.591], [6.244, 3.152, 6.188], [1.408, 8.662, 7.942], [2.59, 8.597, 5.701], [10.284, 9.016, 5.979], [8.441, 7.936, 7.478], [7.036, 4.062, 11.708], [9.719, 1.31, 10.403], [6.064, 0.06, 6.422], [7.864, 3.404, 6.002], [1.165, 8.214, 6.409], [2.559, 4.74, 5.254], [1.379, 4.453, 7.758], [7.264, 0.892, 9.582], [2.736, 0.838, 11.121], [1.242, 4.994, 6.206], [0.971, 6.608, 6.237], [2.482, 6.605, 9.285], [9.799, 2.753, 11.258], [8.781, 0.228, 9.591], [5.122, 10.214, 10.586], [6.944, 4.198, 10.076], [9.262, 3.897, 6.666], [3.867, 6.323, 8.495], [2.904, 9.097, 9.866], [5.434, 0.229, 7.922], [4.122, 8.143, 6.107], [0.541, 8.017, 10.39], [6.134, 4.733, 8.796], [9.126, 5.378, 7.308], [7.634, 10.082, 6.265], [3.843, 5.244, 7.301], [4.646, 0.733, 15.018], [5.629, 7.699, 20.929], [5.628, 10.422, 20.735], [7.988, 7.008, 13.732], [9.128, 7.698, 20.927], [7.38, 5.212, 22.69], [9.604, 4.283, 15.39], [7.405, 1.073, 19.099], [9.131, 10.422, 20.736], [0.378, 2.772, 22.74], [9.128, 3.92, 22.317], [9.236, 6.019, 18.546], [7.995, 1.5, 14.739], [3.878, 5.213, 22.69], [9.126, 2.448, 20.927], [3.832, 4.003, 16.11], [3.878, 8.021, 22.742], [7.378, 2.771, 22.746], [8.923, 2.216, 17.922], [7.473, 1.457, 16.656], [9.533, 4.385, 17.416], [9.13, 9.169, 22.319], [0.379, 8.021, 22.742], [0.379, 10.463, 22.693], [6.112, 7.407, 14.163], [2.151, 1.503, 18.283], [9.797, 2.294, 15.981], [4.111, 4.472, 13.935], [7.319, 6.329, 19.094], [9.253, 8.021, 18.008], [0.763, 7.383, 16.183], [0.377, 5.213, 22.69], [2.129, 3.919, 22.317], [8.153, 9.56, 18.856], [2.398, 2.472, 16.539], [5.275, 2.597, 15.841], [7.378, 10.462, 22.692], [4.384, 3.62, 18.072], [4.108, 6.391, 19.049], [9.13, 5.172, 20.733], [9.411, 0.048, 17.724], [2.129, 10.422, 20.735], [5.629, 5.173, 20.734], [5.629, 2.448, 20.93], [9.344, 0.53, 13.565], [5.629, 3.919, 22.317], [7.378, 6.584, 21.217], [3.983, 1.299, 19.111], [5.445, 5.43, 16.528], [0.308, 1.93, 18.955], [2.129, 2.447, 20.928], [6.376, 0.484, 14.211], [3.879, 2.772, 22.743], [3.878, 1.332, 21.218], [5.644, 5.173, 18.599], [7.379, 8.021, 22.744], [2.128, 5.173, 20.734], [2.129, 9.169, 22.318], [4.87, 0.284, 16.946], [0.498, 6.424, 19.156], [0.378, 6.583, 21.216], [5.629, 9.169, 22.319], [0.377, 1.333, 21.217], [2.128, 7.699, 20.926], [3.878, 10.463, 22.694], [1.82, 10.135, 17.832], [8.001, 3.437, 14.497], [0.304, 9.108, 17.11], [0.717, 5.191, 14.512], [7.378, 1.333, 21.219], [3.878, 6.584, 21.216], [5.738, 1.955, 17.844], [0.967, 1.51, 15.498], [3.201, 9.754, 14.812], [1.478, 4.097, 12.671], [5.248, 5.989, 13.21], [0.881, 0.798, 12.05], [2.274, 5.819, 18.889], [6.752, 4.596, 15.387], [8.384, 5.855, 15.292], [5.09, 7.658, 16.06], [7.092, 3.515, 18.268], [9.135, 7.331, 12.114], [4.442, 9.29, 18.831], [6.53, 8.919, 18.091]]}, "structure_after_r2SCAN": {"cell_angstrom": [10.5, 10.5, 28.0], "elements": "O Si Si O O O Si O O O O Si O Si Si O Si Si O O O Si Si O O O O O O O O O Si O O O Si Si O O O Si O O O O Si O Si O Si O O O O Si O O Si Si O O Si Si O O Si O Si O O O Hf O O Hf O O Hf O O O Hf Hf Hf O O Hf O O Hf O O Hf O O O Hf O O O O O O Hf Hf O O O O O O O O O O O Hf Hf O O O O O O Hf Hf O O Hf O O Hf Hf Hf O O O O Hf O Hf Hf Hf Li O Li Li Li Li Li O Pb O O Pb O", "tags": "1101111001111010111110111011011110010100000000110000011001111100100100001221221122211221221112221111111221112112122212211121221222112222211112211111111111111", "positions_angstrom": [[1.841, 2.639, 9.461], [1.791, 8.07, 9.378], [0.545, 3.571, 8.855], [0.451, 2.596, 12.375], [10.29, 3.976, 10.211], [8.397, 3.024, 11.776], [4.43, 2.989, 12.894], [4.433, 6.752, 5.268], [5.133, 9.379, 5.764], [8.722, 9.317, 10.384], [4.845, 5.508, 9.498], [9.438, 7.869, 10.642], [2.959, 6.929, 14.024], [8.955, 9.348, 6.905], [2.902, 8.543, 13.645], [5.259, 4.156, 5.324], [2.082, 6.07, 15.167], [10.53, 9.346, 14.116], [0.793, 9.934, 15.429], [4.544, 1.976, 9.662], [7.159, 5.292, 12.603], [8.358, 6.497, 8.158], [3.675, 9.845, 11.015], [5.858, 3.042, 12.139], [3.288, 3.242, 11.674], [4.256, 7.725, 7.706], [8.918, 6.692, 9.641], [3.048, 5.316, 16.223], [6.817, 6.023, 8.082], [4.095, 1.574, 13.576], [9.423, 8.29, 14.601], [3.742, 8.863, 12.284], [5.658, 0.758, 9.431], [9.848, 2.943, 7.881], [9.446, 10.3, 8.119], [1.347, 8.906, 13.217], [4.066, 5.213, 5.702], [3.087, 2.185, 10.411], [5.896, 3.523, 7.734], [5.955, 1.586, 5.809], [10.474, 4.151, 5.591], [6.244, 3.152, 6.188], [1.408, 8.662, 7.942], [2.59, 8.597, 5.701], [10.284, 9.016, 5.979], [8.441, 7.936, 7.478], [7.105, 3.978, 11.672], [9.779, 1.287, 10.365], [6.064, 0.06, 6.422], [7.864, 3.404, 6.002], [1.165, 8.214, 6.409], [2.559, 4.74, 5.254], [1.379, 4.453, 7.758], [7.289, 0.921, 9.548], [2.766, 0.727, 11.143], [1.242, 4.994, 6.206], [0.971, 6.608, 6.237], [2.469, 6.591, 9.266], [9.861, 2.721, 11.226], [8.791, 0.231, 9.584], [5.187, 10.182, 10.553], [6.982, 4.22, 10.055], [9.262, 3.897, 6.666], [3.867, 6.323, 8.495], [2.942, 9.056, 9.853], [5.434, 0.229, 7.922], [4.122, 8.143, 6.107], [0.537, 8.048, 10.369], [6.134, 4.733, 8.796], [9.126, 5.378, 7.308], [7.634, 10.082, 6.265], [3.843, 5.244, 7.301], [5.101, 0.408, 14.923], [6.12, 7.325, 20.869], [6.119, 10.048, 20.676], [8.21, 6.839, 13.786], [9.62, 7.324, 20.868], [7.872, 4.838, 22.63], [10.0, 3.977, 15.274], [7.869, 0.709, 19.026], [9.622, 10.048, 20.676], [0.869, 2.398, 22.68], [9.62, 3.545, 22.257], [9.724, 5.677, 18.487], [8.487, 1.148, 14.66], [4.369, 4.839, 22.631], [9.618, 2.074, 20.868], [4.247, 3.679, 16.145], [4.369, 7.647, 22.682], [7.869, 2.397, 22.686], [9.38, 1.864, 17.825], [7.929, 1.099, 16.559], [9.975, 4.092, 17.292], [9.621, 8.794, 22.259], [0.87, 7.646, 22.682], [0.871, 10.089, 22.633], [6.377, 7.261, 14.284], [2.618, 1.162, 18.278], [10.245, 1.988, 15.881], [4.346, 4.164, 14.009], [7.806, 5.96, 19.035], [9.734, 7.68, 17.955], [1.251, 7.158, 16.004], [0.869, 4.839, 22.631], [2.62, 3.544, 22.257], [8.606, 9.196, 18.795], [2.835, 2.138, 16.556], [5.662, 2.252, 15.788], [7.87, 10.087, 22.633], [4.864, 3.249, 18.077], [4.603, 6.031, 18.986], [9.622, 4.798, 20.673], [9.849, -0.289, 17.66], [2.621, 10.047, 20.676], [6.12, 4.799, 20.674], [6.12, 2.074, 20.87], [9.852, 0.148, 13.429], [6.12, 3.545, 22.257], [7.869, 6.21, 21.157], [4.482, 0.908, 19.049], [5.868, 5.078, 16.48], [0.761, 1.578, 18.892], [2.62, 2.073, 20.868], [6.835, 0.216, 14.099], [4.37, 2.398, 22.683], [4.37, 0.958, 21.159], [6.139, 4.804, 18.548], [7.87, 7.646, 22.684], [2.619, 4.798, 20.674], [2.62, 8.794, 22.258], [5.356, -0.091, 16.837], [0.99, 6.064, 19.088], [0.869, 6.209, 21.156], [6.121, 8.795, 22.259], [0.868, 0.958, 21.158], [2.619, 7.325, 20.866], [4.37, 10.088, 22.634], [2.272, 9.806, 17.783], [8.398, 3.073, 14.431], [0.749, 8.807, 17.042], [1.149, 4.91, 14.435], [7.869, 0.959, 21.159], [4.369, 6.21, 21.156], [6.198, 1.58, 17.767], [1.434, 1.22, 15.513], [3.658, 9.397, 14.772], [1.658, 3.967, 12.697], [5.396, 5.848, 13.347], [0.781, 0.71, 12.173], [2.758, 5.481, 18.814], [7.122, 4.249, 15.226], [8.76, 5.528, 15.156], [5.371, 7.357, 16.195], [7.572, 3.136, 18.187], [9.172, 7.36, 12.11], [4.879, 8.952, 18.823], [6.98, 8.546, 18.045]]}, "run_times": ["melt and quench of 2 cells with the learned potential PET-MAD, 64 runs (157 atoms): 3,296 to 5,521 s each on 4 vCPUs (AMD EPYC, Intel Xeon).", "r²SCAN relaxation, 126 runs (157 atoms): 100 to 691 s each on 16 vCPUs (AMD EPYC, Intel Xeon).", "HSE06 single point, 4 runs (157 atoms): 333 to 671 s each on 16 vCPUs (AMD EPYC, Intel Xeon)."]}